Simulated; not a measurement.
{"formula": "CaMgNbO4F", "space_group": "C2/c", "property": "Bader charges", "method": {"name": "r²SCAN, with Bader's analysis of the density", "program": "our DFT code", "known_error": "In our tests on over 100 crystals, our DFT code's and VASP's mean charges of an element differed by 0.01 e in the median, and by about 0.3 e at most, in perchlorates, where our DFT code's match a calculation with all the electrons."}, "notes": ["A Bader charge is not an oxidation state: in a salt it's usually smaller, and in an alloy it also counts how the atoms share the space.", "Our own script averages the atoms' charges, and gives any maximum of the density on a bond between two like atoms of a non-metal or metalloid to those atoms.", "The remaining notes are on the crystal's structure and ground state.", "In a wide-gap oxide of Ti, V, Nb, Ta, Mo or W, the gap in r²SCAN is typically 0 to 15% below the measured edge of absorption, by our tests."], "values": {"mean_charges_e": {"Ca": 1.66, "Mg": 1.78, "Nb": 2.67, "O": -1.31, "F": -0.89}, "mean_basin_volumes_Å3": {"Ca": 12.6, "Mg": 4.5, "Nb": 11.1, "O": 16.1, "F": 13.5}}, "structure": {"cell": {"a": 6.978, "b": 9.179, "c": 7.374, "beta": 115.82}, "sites": [["Ca", "4e", 0, 0.3241, 0.25], ["Mg", "4a", 0, 0, 0], ["Nb", "4e", 0, 0.6857, 0.25], ["O", "8f", 0.1208, 0.2071, 0.6117], ["O", "8f", 0.1914, 0.4411, 0.9292], ["F", "4e", 0, 0.0777, 0.25]], "relaxed_in": "r²SCAN", "starting_structure": "a calculated one from the Open Quantum Materials Database"}, "ground_state": {"method": "r²SCAN", "program": "our DFT code", "energy_above_hull_meV_per_atom": 61, "magnetic_order": "none"}, "run_times": {"this_property": ["Our DFT code, r²SCAN single point with Bader charges (16 atoms, 175 k-points): 8 s on 16 vCPUs (AMD EPYC)."]}}